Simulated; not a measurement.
{"formula": "Ir(SH)S", "space_group": "P2_1/m", "property": "relaxed structure and formation energy", "method": {"name": "r²SCAN+rVV10", "program": "dft", "known_error": "On layered crystals in our tests, it missed measured formation enthalpies by 0.08 eV per atom and volumes by 1.9% on average. Its competing phases and elements may have used any of our builds. Put on one zero, their energies agreed within 0.13 meV per atom in nine of ten, but about one magnetic run in fifty ended in another state."}, "notes": ["A learned potential took the relaxation's first steps, and DFT finished it. No distortion of lower symmetry was looked for, except any that an order of spins or orbitals brings, so the crystal may be unstable against one.", "The values with spin–orbit coupling rest on a further run, with no atom moved. All the others leave it out.", "The hull is built from a list of measured and predicted phases of these elements, in the same method. Most of those were relaxed by a learned potential and then loosely by DFT, which in a few left the potential's cell as it was.", "In our tests the cohesive energies of 22 transition metals missed by 0.4 eV per atom on average, and a compound carries its elements' errors in proportion.", "The formation energy leaves out zero-point energy, which matters with so much hydrogen.", "A label such as S1 counts that element's sites, in the structure's order.", "The formation energy is relative to fcc Ir, H₂ molecules and orthorhombic S₈.", "Our list of phases has no other structure of this formula, so none was compared.", "The gap in r²SCAN+rVV10 is typically 20 to 30% too narrow, by our tests."], "values": {"formation_energy_eV_per_atom": -0.347, "energy_above_hull_meV_per_atom": 52, "cohesive_energy_eV_per_atom": 4.37, "band_gap_eV": 1.44, "gap_is_direct": false, "least_direct_gap_eV": 1.58, "density_g_per_cm3": 6.52, "volume_Å3_per_atom": 16.39, "magnetic_order": "none", "formation_energy_with_spin_orbit_eV_per_atom": -0.347, "band_gap_with_spin_orbit_eV": 1.46, "least_direct_gap_with_spin_orbit_eV": 1.6, "dimensions_of_bonding": 2, "is_polar": false, "nearest_neighbours_Å": {"H–S": 1.4, "Ir–S": 2.36}, "neighbours": {"Ir": "6 S (3 at 2.36 and 3 at 2.39 Å) [IrS₆ octahedron, angles 79 to 100°]", "H": "1 S at 1.40 Å, facing 1 S at 2.16 Å (S–H···S 178°)", "S1": "1 H at 1.40 Å and 3 Ir (2 at 2.36 and 1 at 2.39 Å)", "S2": "1 H at 2.16 Å (bonded to another atom) and 3 Ir (1 at 2.36 and 2 at 2.39 Å)"}, "shortest_distances_of_other_pairs_Å": {"Ir–Ir": 3.55}, "lowest_mixture_of_other_formulas": [{"formula": "IrS2", "space_group": "Pnma", "share_of_atoms": 0.75, "formation_energy_eV_per_atom": -0.531, "structure_is_from": "the Materials Project"}, {"formula": "H2", "space_group": "I4/mmm", "share_of_atoms": 0.25, "formation_energy_eV_per_atom": -0.004, "structure_is_from": "the Materials Project"}], "energy_above_that_mixture_meV_per_atom": 52}, "structure": {"cell": {"a": 6.165, "b": 3.605, "c": 6.251, "beta": 109.28}, "sites": [["Ir", "2e", 0.0017, 0.25, 0.2454], ["H", "2e", 0.4258, 0.25, 0.7323], ["S", "2e", 0.1858, 0.25, 0.6469], ["S", "2e", 0.7965, 0.25, 0.8536]], "relaxed_in": "r²SCAN+rVV10", "before_relaxation": {"source": "a calculated one from the Alexandria database", "space_group": "P2_1/m", "cell": {"a": 6.208, "b": 3.651, "c": 6.333, "beta": 109.51}, "sites": [["Ir", "2e", 0.0017, 0.25, 0.2449], ["H", "2e", 0.4221, 0.25, 0.7313], ["S", "2e", 0.1822, 0.25, 0.6461], ["S", "2e", 0.8001, 0.25, 0.8545]]}}, "notes_on_the_results": {"notes": ["Through its 6 S, Ir shares edges with 6 Ir.", "The strongest bonds, judged by their lengths, form layers, and the shortest contact between those is H–S at 2.16 Å. Between atoms other than H it is S–S at 3.55 Å.", "No moments survive from a start with parallel spins.", "The band gap is indirect, from a point near k = (0.32, 0, 0.36) to a point near k = (0.1, 0, −0.48). At their nearest, the two edges' k-points lie 0.24 Å⁻¹ apart. The least direct gap lies at a point near k = (0.15, 0, −0.52). Here k is in the reciprocal axes of the conventional cell."]}, "run_times": {"relaxation_and_ground_state": ["The learned potential PET-MAD, first guess at the structure, which DFT may not use (8 atoms): 10 s on 4 vCPUs (AMD EPYC).", "r²SCAN+rVV10 single point, 2 runs (8 atoms): 6 s (48 k-points) and 14 s (60 k-points, spin-polarised) on 4 vCPUs (Intel Xeon).", "r²SCAN+rVV10 relaxation (8 atoms, 60 k-points, 11 steps): 23 s on 4 vCPUs (Intel Xeon).", "r²SCAN+rVV10 relaxation (8 atoms, 288 k-points, 3 steps): 10 s on 16 vCPUs (Intel Xeon).", "r²SCAN+rVV10 single point with band energies (8 atoms, 80 k-points, bands at 139 k-points): 7 s on 16 vCPUs (Intel Xeon).", "r²SCAN+rVV10 single point with band energies, 2 runs (8 atoms, 80 k-points): 10 s (bands at 59 k-points) and 16 s (bands at 55 k-points) on 4 vCPUs (Intel Xeon).", "r²SCAN+rVV10+SOC single point with band energies (8 atoms, 48 k-points, bands at 17 k-points): 4 s on 16 vCPUs (Intel Xeon).", "Together these used 11 vCPU-minutes."]}}